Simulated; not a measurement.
{"material": "Ba₀.₅Pb₀.₅SnO₃/BaHf₀.₂₅Sn₀.₇₅O₃ on PbSnO₃(001)", "family": "junctions of perovskite oxides", "design": {"substrate": "PbSnO3", "face": "001", "first": "Ba0.5Pb0.5SnO3", "second": "BaHf0.25Sn0.75O3"}, "junction": "Ba₀.₅Pb₀.₅SnO₃/BaHf₀.₂₅Sn₀.₇₅O₃ on PbSnO₃(001)", "structure": "perovskite", "substrate": "PbSnO₃", "face": "(001)", "method": {"program": "dft", "version": "0.2.0 for most permittivities and relaxations of superlattices", "settings": "PAW at 520 eV. Each layer is relaxed in r²SCAN as a strained bulk crystal. Its band edges are those of a dielectric-dependent hybrid, which is PBE0 with its share of exact exchange set once to the inverse of the layer's electronic permittivity in r²SCAN. r²SCAN adds the shifts from a finer k-mesh and from spin–orbit coupling. The potentials at the atoms of an r²SCAN superlattice line up the two layers, whose middles are held while the interfaces relax, and the barriers are the mean of its two interfaces'."}, "check_against_measurements": {"summary": "The barrier for holes was compared with five measured junctions (Schafranek et al., 2011; Treske et al., 2015; Baniecki et al., 2017; Kim et al., 2019; Hoffmann et al., 2026), which are too few for a verdict. Two of the five are photoemission values that their authors think 0.3 and 0.4 eV too small, and two more junctions were left out since laboratories disagree. Its mean error was 0.58 eV in a value, more than the measured values' mean size of 0.34 eV, and 0.43 eV in a change between two junctions, which beats predicting no change (0.73 eV) only through one of the five. Two barriers calculated as 1.1 eV were measured as 0.16 and 0.30 eV, and one calculated as −0.54 eV as 0.15 eV. HSE06, which hadn't been chosen beforehand, did better on the same five, with 0.37 eV in a value and 0.16 eV in a change. The barrier for electrons did worse than predicting no change, with a mean error of 1.2 eV on six junctions, whose values were derived from valence offsets and gaps, or from tunnelling fits that their authors call underestimates (Kim et al., 2017 and 2019; Cho et al., 2021). Alloys and the gaps are unchecked.", "properties": {"barrier for holes": {"bar": "missed, with too few cases, an error in a change of 0.43 eV, against a bar of 0.35 and 0.73 for predicting no change, and an error in a value of 0.58 eV, against a bar of 0.17", "least_change_taken_as_resolved": "0.75 eV"}}, "failed": {"barrier for electrons": "an error in a change of 0.83 eV, against a bar of 0.13 and 0.27 for predicting no change"}}, "warnings": "An alloy is one small ordered cell, the interfaces are undoped, and the atoms don't vibrate. Whether a layer could be grown, or would relax its strain, separate or take another structure, is untested. Each bulk layer keeps a centre of inversion, so a ferroelectric is calculated unpolarised. The superlattice's free planes can polarise. In five junctions with a titanate, barring their moves in the plane changed the r²SCAN line-up by up to 0.05 eV. Relaxed in the DFT code's r²SCAN, eleven alloys' lattice constants lay from 0.1% below to 0.8% above the interpolated ones, so an alloy's strains can be out by that much. Two B cations in equal amounts are in rock-salt order, whose gap may be far from a random alloy's. The layers share an AO plane at one interface and a BO₂ plane at the other, and the barriers are the mean of the two. Those planes leave no charge even where the cations' valences differ, so any electron gas is left out.", "definitions": "The barrier for electrons is the second layer's conduction edge less the first's, and that for holes is the first's valence edge less the second's. Of the four methods, the last is the result, and the only one that the check against measurements speaks of. The substrate only sets the lattice in the plane. Strain is positive under tension, against a lattice that in an alloy is interpolated linearly between calculated ones.", "barriers_from_the_first_layer_into_the_second_eV": {"r²SCAN": {"electrons": 1.08, "holes": 0.096}, "HSE06": {"electrons": 1.14, "holes": 0.335}, "dielectric-dependent hybrid": {"electrons": 1.246, "holes": 0.496}, "that hybrid with spin–orbit coupling": {"electrons": 1.262, "holes": 0.488}}, "calculated_alignment": "straddling (type I)", "layers": [{"material": "Ba₀.₅Pb₀.₅SnO₃", "is_an_ordered_model_of_an_alloy": true, "strains_along_the_cell_vectors_in_the_plane_percent": [-0.72, -0.72], "principal_strains_in_the_plane_percent": [-0.72, -0.72], "strain_along_the_growth_percent": 1.0, "mean_bonds_A": {"Sn–O": 2.06}, "mean_B_O_B_angles_degrees": {"in the plane": 168.1, "across the plane": 166.6}, "electronic_permittivity_r2scan": 4.86, "share_of_exact_exchange": 0.206, "orbitals_of_the_edges_r2scan": {"valence": {"O 2p": 0.822, "Pb 6s": 0.161, "Pb 6p": 0.007}, "conduction": {"O 2s": 0.171, "O 2p": 0.18, "Sn 5s": 0.606, "Ba 6s": 0.011, "Pb 6s": 0.027}}, "gap_eV": {"r²SCAN": 2.042, "HSE06": 2.716, "dielectric-dependent hybrid": 3.058, "that hybrid with spin–orbit coupling": 3.056}, "structure_before_relaxing_A": {"symbols": ["O", "O", "O", "O", "O", "O", "O", "O", "O", "O", "O", "O", "Sn", "Sn", "Sn", "Sn", "Ba", "Pb", "Ba", "Pb"], "cell": [[5.759, 0.0, 0.0], [0.0, 5.759, 0.0], [0.0, 0.0, 8.238842]], "positions": [[1.295775, 1.583725, -0.205992], [4.175275, 1.295775, 0.205992], [1.583725, 4.463225, -0.205992], [4.463225, 4.175275, 0.205992], [0.28792, 0.0, 2.059711], [2.59158, 2.8795, 2.059711], [1.295775, 1.583725, 4.325414], [4.175275, 1.295775, 3.913429], [1.583725, 4.463225, 4.325414], [4.463225, 4.175275, 3.913429], [-0.28792, 0.0, 6.179132], [3.16742, 2.8795, 6.179132], [0.0, 0.0, 0.0], [2.8795, 2.8795, 0.0], [0.0, 0.0, 4.119421], [2.8795, 2.8795, 4.119421], [2.8795, 0.0, 2.059711], [0.0, 2.8795, 2.059711], [2.8795, 0.0, 6.179132], [0.0, 2.8795, 6.179132]]}, "structure_after_relaxing_A": {"symbols": ["O", "O", "O", "O", "O", "O", "O", "O", "O", "O", "O", "O", "Sn", "Sn", "Sn", "Sn", "Ba", "Pb", "Ba", "Pb"], "cell": [[5.759, 0.0, 0.0], [0.0, 5.759, 0.0], [0.0, 0.0, 8.285281]], "positions": [[1.307638, 1.571849, 8.127386], [4.192009, 1.312523, -0.001311], [1.566991, 4.446477, 8.286592], [4.451362, 4.187151, 0.157895], [0.102265, 0.220337, 2.07132], [2.660771, 2.775603, 2.07132], [1.307638, 1.571849, 4.300536], [4.192009, 1.312523, 4.143951], [1.566991, 4.446477, 4.14133], [4.451362, 4.187151, 3.984745], [5.656735, -0.220337, 6.213961], [3.098229, 2.983397, 6.213961], [0.0, -0.0, 0.0], [2.8795, 2.8795, 0.0], [0.0, -0.0, 4.142641], [2.8795, 2.8795, 4.142641], [2.917269, -0.037445, 2.07132], [0.130781, 2.74993, 2.07132], [2.841731, 0.037445, 6.213961], [-0.130781, 3.00907, 6.213961]]}}, {"material": "BaHf₀.₂₅Sn₀.₇₅O₃", "is_an_ordered_model_of_an_alloy": true, "strains_along_the_cell_vectors_in_the_plane_percent": [-1.71, -1.71], "principal_strains_in_the_plane_percent": [-1.71, -1.71], "strain_along_the_growth_percent": 1.06, "mean_bonds_A": {"Hf–O": 2.064, "Sn–O": 2.052}, "mean_B_O_B_angles_degrees": {"in the plane": 179.9, "across the plane": 179.9}, "electronic_permittivity_r2scan": 4.22, "share_of_exact_exchange": 0.237, "orbitals_of_the_edges_r2scan": {"valence": {"O 2p": 1.0}, "conduction": {"O 2s": 0.227, "O 2p": 0.147, "Hf 6s": 0.033, "Hf 5d": 0.006, "Sn 5s": 0.518, "Ba 5s": 0.01, "Ba 6s": 0.056}}, "gap_eV": {"r²SCAN": 3.219, "HSE06": 4.191, "dielectric-dependent hybrid": 4.8, "that hybrid with spin–orbit coupling": 4.805}, "structure_before_relaxing_A": {"symbols": ["O", "O", "O", "O", "O", "O", "O", "O", "O", "O", "O", "O", "Hf", "Sn", "Sn", "Sn", "Ba", "Ba", "Ba", "Ba"], "cell": [[5.759, 0.0, 0.0], [0.0, 5.759, 0.0], [0.0, 0.0, 8.37102]], "positions": [[1.295775, 1.583725, -0.209298], [4.175275, 1.295775, 0.209298], [1.583725, 4.463225, -0.209298], [4.463225, 4.175275, 0.209298], [0.28792, 0.0, 2.092755], [2.59158, 2.8795, 2.092755], [1.295775, 1.583725, 4.394808], [4.175275, 1.295775, 3.976212], [1.583725, 4.463225, 4.394808], [4.463225, 4.175275, 3.976212], [-0.28792, 0.0, 6.278265], [3.16742, 2.8795, 6.278265], [0.0, 0.0, 0.0], [2.8795, 2.8795, 0.0], [0.0, 0.0, 4.18551], [2.8795, 2.8795, 4.18551], [2.8795, 0.0, 2.092755], [0.0, 2.8795, 2.092755], [2.8795, 0.0, 6.278265], [0.0, 2.8795, 6.278265]]}, "structure_after_relaxing_A": {"symbols": ["O", "O", "O", "O", "O", "O", "O", "O", "O", "O", "O", "O", "Hf", "Sn", "Sn", "Sn", "Ba", "Ba", "Ba", "Ba"], "cell": [[5.759, 0.0, 0.0], [0.0, 5.759, 0.0], [-0.000187, 0.000176, 8.372592]], "positions": [[1.445299, 1.447214, 8.371882], [4.311934, 1.445456, 0.000911], [1.446879, 4.313721, 8.371681], [4.313514, 4.311963, 0.00071], [0.000885, -7.6e-05, 2.10219], [2.878317, 2.879645, 2.105088], [1.440883, 1.438719, 4.187104], [4.3203, 1.441086, 4.18526], [1.438513, 4.31809, 4.187332], [4.31793, 4.320457, 4.185488], [5.757928, 0.000252, 6.270402], [2.880496, 2.879532, 6.267504], [-0.0, 0.0, 0.0], [2.8795, 2.8795, 0.0], [-9.4e-05, 8.8e-05, 4.186296], [2.879406, 2.879588, 4.186296], [2.879421, 2.8e-05, 2.109302], [-9.3e-05, 2.879556, 2.10926], [2.879391, 0.000149, 6.26329], [-9.4e-05, 2.879621, 6.263332]]}}], "superlattice": {"thicknesses_A": {"Ba₀.₅Pb₀.₅SnO₃": 22.8, "BaHf₀.₂₅Sn₀.₇₅O₃": 27.2}, "atoms_held": [1, 3, 6, 8, 11, 14, 17, 20, 23, 26, 29, 31, 34, 36, 39, 42, 45, 48, 51, 53, 56, 59, 63, 66, 70, 73, 76, 79, 82, 85, 89, 92, 95, 98, 102, 105, 108, 111, 115, 118], "structure_before_relaxing_A": {"symbols": ["O", "O", "O", "O", "O", "O", "O", "O", "O", "O", "O", "O", "O", "O", "O", "O", "O", "O", "O", "O", "O", "O", "O", "O", "O", "O", "O", "O", "O", "O", "O", "O", "O", "Sn", "Sn", "Sn", "Sn", "Sn", "Sn", "Sn", "Sn", "Sn", "Sn", "Sn", "Ba", "Ba", "Ba", "Pb", "Pb", "Pb", "Ba", "Ba", "Pb", "Pb", "Pb", "O", "O", "O", "O", "O", "O", "O", "O", "O", "O", "O", "O", "O", "O", "O", "O", "O", "O", "O", "O", "O", "O", "O", "O", "O", "O", "O", "O", "O", "O", "O", "O", "O", "O", "O", "O", "O", "O", "O", "Hf", "Hf", "Hf", "Sn", "Sn", "Sn", "Sn", "Sn", "Sn", "Sn", "Sn", "Sn", "Sn", "Ba", "Ba", "Ba", "Ba", "Ba", "Ba", "Ba", "Ba", "Ba", "Ba", "Ba", "Ba", "Ba"], "cell": [[5.759, 0.0, 0.0], [0.0, 5.759, 0.0], [-0.000608, 0.000572, 49.995447]], "positions": [[1.30703, 1.572421, 49.837552], [1.307638, 1.571849, 8.127386], [1.307638, 1.571849, 16.412667], [4.192009, 1.312523, 8.28397], [4.192009, 1.312523, 16.569251], [1.566991, 4.446477, 0.001311], [1.566991, 4.446477, 8.286592], [1.566991, 4.446477, 16.571873], [4.451362, 4.187151, 8.443176], [4.451362, 4.187151, 16.728457], [0.102265, 0.220337, 2.07132], [0.102265, 0.220337, 10.356601], [0.102265, 0.220337, 18.641882], [2.660771, 2.775603, 2.07132], [2.660771, 2.775603, 10.356601], [2.660771, 2.775603, 18.641882], [1.307638, 1.571849, 4.300536], [1.307638, 1.571849, 12.585817], [1.307638, 1.571849, 20.871098], [4.192009, 1.312523, 4.143951], [4.192009, 1.312523, 12.429232], [4.192009, 1.312523, 20.714513], [1.566991, 4.446477, 4.14133], [1.566991, 4.446477, 12.426611], [1.566991, 4.446477, 20.711892], [4.451362, 4.187151, 3.984745], [4.451362, 4.187151, 12.270026], [4.451362, 4.187151, 20.555307], [5.656735, 5.538663, 6.213961], [5.656735, 5.538663, 14.499242], [3.098229, 2.983397, 6.213961], [3.098229, 2.983397, 14.499242], [3.098229, 2.983397, 22.784523], [0.0, 0.0, -0.0], [0.0, 5.759, 8.285281], [0.0, 5.759, 16.570562], [2.8795, 2.8795, 8.285281], [2.8795, 2.8795, 16.570562], [0.0, 5.759, 4.142641], [0.0, 5.759, 12.427922], [0.0, 5.759, 20.713203], [2.8795, 2.8795, 4.142641], [2.8795, 2.8795, 12.427922], [2.8795, 2.8795, 20.713203], [2.917269, 5.721555, 2.07132], [2.917269, 5.721555, 10.356601], [2.917269, 5.721555, 18.641882], [0.130781, 2.74993, 2.07132], [0.130781, 2.74993, 10.356601], [0.130781, 2.74993, 18.641882], [2.841731, 0.037445, 6.213961], [2.841731, 0.037445, 14.499242], [5.628219, 3.00907, 6.213961], [5.628219, 3.00907, 14.499242], [5.628219, 3.00907, 22.784523], [1.445439, 1.447082, 24.876961], [1.445252, 1.447258, 33.249553], [1.445065, 1.447434, 41.622145], [4.311887, 1.4455, 24.878582], [4.3117, 1.445676, 33.251174], [4.311513, 1.445852, 41.623766], [4.311934, 1.445456, 0.000911], [1.447019, 4.313589, 24.87676], [1.446832, 4.313765, 33.249352], [1.446645, 4.313941, 41.621944], [4.313467, 4.312007, 24.878381], [4.31328, 4.312183, 33.250973], [4.313093, 4.312359, 41.623565], [4.313514, 4.311963, 0.00071], [0.000838, 5.758968, 26.979861], [0.000651, 5.759144, 35.352453], [0.000464, 5.75932, 43.725045], [2.87827, 2.879689, 26.982759], [2.878083, 2.879865, 35.355351], [2.877896, 2.880041, 43.727943], [1.440836, 1.438763, 29.064775], [1.440649, 1.438939, 37.437367], [1.440462, 1.439115, 45.809959], [4.320253, 1.44113, 29.062931], [4.320066, 1.441306, 37.435523], [4.319879, 1.441482, 45.808115], [1.438466, 4.318134, 29.065003], [1.438279, 4.31831, 37.437595], [1.438092, 4.318486, 45.810187], [4.317883, 4.320501, 29.063159], [4.317696, 4.320677, 37.435751], [4.317509, 4.320853, 45.808343], [5.758068, 5.75912, 22.775481], [5.757881, 5.759296, 31.148073], [5.757694, 0.000472, 39.520665], [5.757507, 0.000648, 47.893257], [2.880449, 2.879576, 31.145175], [2.880262, 2.879752, 39.517767], [2.880075, 2.879928, 47.890359], [-4.7e-05, 5.759044, 24.877671], [-0.000234, 5.75922, 33.250263], [-0.000421, 5.759396, 41.622855], [2.879453, 2.879544, 24.877671], [2.879266, 2.87972, 33.250263], [2.879079, 2.879896, 41.622855], [2.8795, 2.8795, -0.0], [-0.000141, 5.759132, 29.063967], [-0.000328, 5.759308, 37.436559], [-0.000515, 5.759484, 45.809151], [2.879359, 2.879632, 29.063967], [2.879172, 2.879808, 37.436559], [2.878985, 2.879984, 45.809151], [2.879374, 5.759072, 26.986973], [2.879187, 5.759248, 35.359565], [2.879, 5.759424, 43.732157], [-0.00014, 2.8796, 26.986931], [-0.000327, 2.879776, 35.359523], [-0.000514, 2.879952, 43.732115], [2.879531, 5.759017, 22.768369], [2.879344, 5.759193, 31.140961], [2.879157, 5.759369, 39.513553], [2.87897, 5.759545, 47.886145], [-0.000141, 2.879665, 31.141003], [-0.000328, 2.879841, 39.513595], [-0.000515, 2.880017, 47.886187]]}, "structure_after_relaxing_A": {"symbols": ["O", "O", "O", "O", "O", "O", "O", "O", "O", "O", "O", "O", "O", "O", "O", "O", "O", "O", "O", "O", "O", "O", "O", "O", "O", "O", "O", "O", "O", "O", "O", "O", "O", "Sn", "Sn", "Sn", "Sn", "Sn", "Sn", "Sn", "Sn", "Sn", "Sn", "Sn", "Ba", "Ba", "Ba", "Pb", "Pb", "Pb", "Ba", "Ba", "Pb", "Pb", "Pb", "O", "O", "O", "O", "O", "O", "O", "O", "O", "O", "O", "O", "O", "O", "O", "O", "O", "O", "O", "O", "O", "O", "O", "O", "O", "O", "O", "O", "O", "O", "O", "O", "O", "O", "O", "O", "O", "O", "O", "Hf", "Hf", "Hf", "Sn", "Sn", "Sn", "Sn", "Sn", "Sn", "Sn", "Sn", "Sn", "Sn", "Ba", "Ba", "Ba", "Ba", "Ba", "Ba", "Ba", "Ba", "Ba", "Ba", "Ba", "Ba", "Ba"], "cell": [[5.759, 0.0, 0.0], [0.0, 5.759, 0.0], [-0.000608, 0.000572, 49.995447]], "positions": [[1.418252, 1.461082, 49.932903], [1.307638, 1.571849, 8.127386], [1.325992, 1.553098, 16.432554], [4.192009, 1.312523, 8.28397], [4.207403, 1.32649, 16.56711], [1.456146, 4.333625, -0.031288], [1.566991, 4.446477, 8.286592], [1.554051, 4.432475, 16.566131], [4.451362, 4.187151, 8.443176], [4.432387, 4.205959, 16.717268], [0.070773, 0.192465, 2.065588], [0.102265, 0.220337, 10.356601], [0.088986, 0.206479, 18.646163], [2.685742, 2.809567, 2.06531], [2.660771, 2.775603, 10.356601], [2.671397, 2.792101, 18.645125], [1.257304, 1.622011, 4.242743], [1.307638, 1.571849, 12.585817], [1.247921, 1.632818, 20.828732], [4.150122, 1.271022, 4.131682], [4.192009, 1.312523, 12.429232], [4.147558, 1.270971, 20.720695], [1.610164, 4.490059, 4.133604], [1.566991, 4.446477, 12.426611], [1.618045, 4.497246, 20.725222], [4.499403, 4.138803, 4.019977], [4.451362, 4.187151, 12.270026], [4.508831, 4.12916, 20.619354], [5.666339, 5.549454, 6.209322], [5.656735, 5.538663, 14.499242], [3.089585, 2.971971, 6.209124], [3.098229, 2.983397, 14.499242], [3.083733, 2.948149, 22.781721], [0.002989, -0.010785, -0.015721], [0.0, 5.759, 8.285281], [-0.000681, 5.754835, 16.569598], [2.8795, 2.8795, 8.285281], [2.88232, 2.880641, 16.569942], [-0.004007, 5.751696, 4.135023], [0.0, 5.759, 12.427922], [0.003671, 5.762206, 20.719829], [2.885233, 2.883398, 4.134466], [2.8795, 2.8795, 12.427922], [2.87108, 2.877059, 20.719109], [2.909503, 5.727515, 2.027981], [2.917269, 5.721555, 10.356601], [2.918762, 5.719958, 18.633191], [0.162284, 2.712331, 2.074641], [0.130781, 2.74993, 10.356601], [0.140801, 2.732043, 18.644373], [2.839221, 0.040116, 6.214768], [2.841731, 0.037445, 14.499242], [5.620073, 3.015992, 6.200527], [5.628219, 3.00907, 14.499242], [5.580597, 3.024164, 22.740123], [1.481417, 1.415272, 24.838906], [1.445252, 1.447258, 33.249553], [1.442956, 1.449123, 41.617443], [4.326822, 1.464555, 24.893369], [4.3117, 1.445676, 33.251174], [4.309416, 1.443304, 41.624063], [4.305804, 1.424216, -0.026952], [1.436835, 4.304657, 24.892281], [1.446832, 4.313765, 33.249352], [1.4488, 4.315556, 41.622559], [4.296517, 4.331264, 24.936875], [4.31328, 4.312183, 33.250973], [4.315116, 4.309837, 41.62959], [4.315511, 4.322542, 0.048072], [0.016788, 5.778336, 26.981185], [0.000651, 5.759144, 35.352453], [0.00827, 5.766093, 43.72705], [2.856561, 2.861033, 26.989251], [2.878083, 2.879865, 35.355351], [2.870006, 2.870969, 43.729402], [1.432152, 1.44677, 29.085369], [1.440649, 1.438939, 37.437367], [1.446762, 1.432387, 45.832789], [4.311748, 1.434553, 29.06672], [4.320066, 1.441306, 37.435523], [4.326552, 1.44656, 45.806519], [1.444911, 4.327281, 29.067345], [1.438279, 4.31831, 37.437595], [1.432849, 4.311723, 45.808842], [4.3245, 4.314005, 29.048404], [4.317696, 4.320677, 37.435751], [4.310516, 4.327501, 45.787556], [5.693338, 5.607017, 22.778422], [5.75265, 5.754909, 31.149574], [5.757694, 0.000472, 39.520665], [5.735634, -0.022054, 47.896899], [2.884791, 2.885655, 31.146985], [2.880262, 2.879752, 39.517767], [2.903827, 2.900656, 47.89654], [-0.001868, 5.771976, 24.883445], [-0.000234, 5.75922, 33.250263], [0.000494, 5.759788, 41.623074], [2.870852, 2.885553, 24.888893], [2.879266, 2.87972, 33.250263], [2.878687, 2.879043, 41.622355], [2.889692, 2.875966, -0.015752], [5.6e-05, 5.761865, 29.065376], [-0.000328, 5.759308, 37.436559], [-0.001162, 5.757073, 45.810313], [2.876601, 2.879102, 29.067014], [2.879172, 2.879808, 37.436559], [2.880849, 2.879968, 45.808926], [2.879503, 5.758435, 26.998163], [2.879187, 5.759248, 35.359565], [2.879602, 5.758387, 43.732718], [-0.004299, 2.886503, 26.979143], [-0.000327, 2.879776, 35.359523], [-0.000688, 2.879356, 43.734766], [2.853033, 5.78728, 22.827269], [2.878721, 5.7597, 31.142342], [2.879157, 5.759369, 39.513553], [2.878153, 5.758777, 47.887102], [-0.000837, 2.880521, 31.140577], [-0.000328, 2.879841, 39.513595], [0.002899, 2.87484, 47.906777]]}}, "run_times": ["r²SCAN relaxation of a strained layer in the DFT code, 4 runs (20 atoms): 31 to 81 s each on 16 vCPUs (AMD EPYC).", "r²SCAN bands and permittivity of a strained layer in the DFT code, 2 runs (20 atoms): 73 to 216 s each on 16 vCPUs (AMD EPYC, Intel Xeon).", "r²SCAN, HSE06, dielectric-dependent hybrid and spin–orbit levels of a strained layer in the DFT code, 2 runs (20 atoms): 139 to 501 s each on 16 vCPUs (AMD EPYC, Intel Xeon).", "r²SCAN relaxation of the superlattice (120 atoms): 232 s on 16 vCPUs (AMD EPYC)."]}